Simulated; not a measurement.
{"step": "Si• + HF → Si–F + H", "site": "a dangling bond on Si, backed by three Si", "place": "1.0 Å into the Si from interface 2, Si(001) under Si₂N₂O", "stack": "Si₂N₂O on Si(001)", "series": ["a molecule that passivates one dangling bond and frees an H atom (at H120, a dangling bond on Si, backed by three Si) in a stack of Si₂N₂O on Si(001), by the molecule", "the step X• + HF → X–F + H (X is the site's own atom), at the dangling bonds in a stack of Si₂N₂O on Si(001)"], "model": "The clean cell has 244 atoms and is 11.5 × 11.5 Å in the plane. It repeats 18 Å of Si and 10 Å of amorphous Si₂N₂O, with no vacuum. In the plane the Si has r²SCAN's lattice constant (a = 5.444 Å). The film is one small, fully bonded network of about 2.9 g/cm³, which stands in for the glass. The channel's atoms with one, two and three bonds to O or N number 2, 6 and 1 at interface 1, and 2, 6 and 1 at interface 2. The cell is one of 48 networks that were annealed by switching bonds under a model of springs, with eight H atoms on chosen sorts of site. The learned potential PET-MAD relaxed the lowest, and r²SCAN chose among eight for a low energy, a clean gap, a small field in the channel and a usual density. The first choice broke bonds as it aged, and this is a later one. The cell was aged until 47 anneals and pushes with PET-MAD proposed nothing that r²SCAN put 0.01 eV lower. r²SCAN then relaxed its atoms and its period. A real interface has many local structures, and this is only one.", "method": "Plane-wave PAW DFT in our DFT code, with waves that fade out about a cutoff of 510 eV and end at 561, the one k-point (¼, ¼, ¼) and 0.01 eV of Gaussian smearing. A model of springs sketched routes for this step, with its possible partners and the sides from which they meet. A learned potential followed those, and proposed 3 routes. The meta-GGA r²SCAN took a single point at each one's top, and relaxed the ends of each, with all atoms free in a fixed lattice. It ran a climbing-image nudged elastic band of five inner images on 2 of them, and the one with about the lowest top is given, with a preference for the named bonds and for low ends. The screened hybrid HSE06 then relaxed that route's ends and band again. The values in the double range-separated hybrid HISS and the long-range corrected hybrid LC-ωPBE are single points on HSE06's structures. The values in r²SCAN+rVV10 and the GGA RPBE are single points on r²SCAN's structures. The periodic images of each stage's fitted dipole are removed by this study's own model of layered dielectrics. Every functional's start, top and end were solved with a search for lower electronic states. This is one step at one site of one model, and another mechanism can be lower. The energies have no vibrations, tunnelling or temperature.", "known_errors": "Against 10 measured activation energies of H₂'s reaction with dangling bonds and of the H's loss, with zero-point terms, HSE06 was 0.35 eV off on average (16% of their size). That missed our marks, but beat predicting no change between like cases. The others' mean misses were: HISS 0.36 eV (17%), r²SCAN 0.39 eV (18%). At the Si and Ge of a channel, its barriers counted from H₂ in the gas were on average 0.33 eV too low (21%), and its energies to free an H atom 0.48 eV too high (18%). Some of the measured barriers count from H₂ dissolved in the oxide, which could move that first error by 0.1 eV (6%) either way. Those are all in Si, SiGe, SiC or SiO₂, and no other material's, passivant's or step's energy was checked. In 162 cases drawn at random, a wider search from another seed found a top over 0.1 eV lower in r²SCAN for 11, by up to 1.05 eV (65% of its barrier). In 124 cases, VASP's r²SCAN barrier on the same structures differed by 0.01 eV on average (0.9%). A site alone was relaxed once from the clean stack's structure, with no search for lower forms. ", "notes": ["In HSE06 and r²SCAN the H that is given off ends bonded to Si2, and not as a free atom.", "In HSE06 the program warned that an end may lie above its minimum, which would make the barrier from it too low."], "conventions": "The reaction energy is the end's less the start's. Each is this route's own local minimum, with the reactants or the products side by side, and their lowest form can lie well under it. Atoms keep their numbers in the clean stack, but for added ones and the site's own H, which follow those, and z runs across the layers. Each near atom is given in one periodic image, so a bond may cross the cell's edge. An IAO charge is an atom's charge in our DFT code's intrinsic atomic orbitals.", "bonds_in_HSE06": {"broken": ["Si2–Si11", "F245–H246"], "formed": ["Si2–H246", "Si8–F245"]}, "barrier_eV": {"HSE06": 1.07, "HISS": 1.19, "LC-ωPBE": 1.19, "r²SCAN": 1.04, "r²SCAN+rVV10": 1.05, "RPBE": 0.91}, "reverse_barrier_eV": {"HSE06": 1.52, "HISS": 1.75, "LC-ωPBE": 1.77, "r²SCAN": 1.62, "r²SCAN+rVV10": 1.63, "RPBE": 1.32}, "reaction_energy_eV": {"HSE06": -0.45, "HISS": -0.56, "LC-ωPBE": -0.58, "r²SCAN": -0.58, "r²SCAN+rVV10": -0.58, "RPBE": -0.41}, "eV over the neutral dangling bond alone and HF in the gas": {"start": {"HSE06": 0.49, "HISS": 0.48, "LC-ωPBE": 0.52, "r²SCAN": 0.31, "r²SCAN+rVV10": 0.14, "RPBE": 0.89}, "top": {"HSE06": 1.56, "HISS": 1.67, "LC-ωPBE": 1.71, "r²SCAN": 1.35, "r²SCAN+rVV10": 1.19, "RPBE": 1.8}, "end": {"HSE06": 0.04, "HISS": -0.08, "LC-ωPBE": -0.06, "r²SCAN": -0.28, "r²SCAN+rVV10": -0.44, "RPBE": 0.48}}, "eV over the neutral passivated site alone and a free H atom": {"start": {"HSE06": -0.12, "HISS": 0.0, "LC-ωPBE": 0.09, "r²SCAN": -0.19, "r²SCAN+rVV10": -0.27, "RPBE": -0.08}, "top": {"HSE06": 0.95, "HISS": 1.19, "LC-ωPBE": 1.28, "r²SCAN": 0.85, "r²SCAN+rVV10": 0.78, "RPBE": 0.84}, "end": {"HSE06": -0.57, "HISS": -0.56, "LC-ωPBE": -0.49, "r²SCAN": -0.78, "r²SCAN+rVV10": -0.85, "RPBE": -0.49}}, "reaction_energy_between_the_separated_parts_eV": {"HSE06": 0.61, "HISS": 0.48, "LC-ωPBE": 0.43, "r²SCAN": 0.5, "r²SCAN+rVV10": 0.41, "RPBE": 0.96}, "agreement_of_the_functionals": {"spread_of_the_barrier": "0.28 eV, or 26% of HSE06's barrier", "all_give_the_reaction_energy_one_sign": true}, "paths": {"HSE06": {"distance_along_it_angstrom": [0.0, 0.88, 1.9, 2.73, 3.16, 3.95, 4.94], "uncorrected_energy_eV": [0.0, 0.37, 1.07, -0.4, -0.46, -0.47, -0.45], "lengths_angstrom": {"Si2–Si11": [2.36, 2.35, 2.38, 2.39, 2.39, 2.48, 3.12], "Si2–H246": [3.3, 2.8, 1.99, 1.5, 1.5, 1.57, 1.5], "Si8–F245": [2.49, 2.34, 1.87, 1.62, 1.61, 1.61, 1.62], "F245–H246": [0.97, 0.94, 1.11, 1.96, 2.07, 2.3, 2.65]}}, "r²SCAN": {"distance_along_it_angstrom": [0.0, 0.62, 1.23, 1.91, 2.68, 3.52, 4.35], "uncorrected_energy_eV": [0.0, 0.16, 0.57, 1.04, -0.42, -0.58, -0.58], "lengths_angstrom": {"Si2–Si11": [2.36, 2.35, 2.34, 2.38, 2.42, 2.52, 3.09], "Si2–H246": [3.28, 3.06, 2.59, 2.03, 1.53, 1.56, 1.5], "Si8–F245": [2.52, 2.43, 2.3, 1.89, 1.62, 1.61, 1.62], "F245–H246": [0.98, 0.95, 0.94, 1.11, 1.96, 2.39, 2.65]}}}, "hydrogen's_vibrations_in_r²SCAN": {"moving_atoms_with_all_others_held": ["H246"], "harmonic_modes_per_cm": {"start": [826, 1063, 2766], "top": ["921i", 495, 1320], "end": [667, 820, 2102]}, "zero_point_energy_to_add_eV": {"barrier": {"H": -0.176, "D": -0.125}, "reverse_barrier": {"H": -0.11, "D": -0.078}, "reaction_energy": {"H": -0.066, "D": -0.047}}}, "rates": {"about": "Estimates as (kT/h) exp(−barrier/kT), with any zero-point term above, and with no entropy or tunnelling. They are for atoms that already lie as at that end, so the supply of a reactant isn't in them. A barrier under 0.15 eV has none, nor has a path with no top between its ends, or an end that is held or that lies over a dip. The isotope ratio is from the harmonic partition functions of the modes above. An error of 0.1 eV is a factor of 18 at 125 °C, and of 6 at 400 °C.", "forward at 125 °C": {"log10_per_second": {"HSE06": 1.6, "HISS": 0.1, "LC-ωPBE": 0.1, "r²SCAN": 2.0, "r²SCAN+rVV10": 1.9, "RPBE": 3.6}, "spread_in_decades": 3.5, "rate_over_that_with_D_for_every_moving_H": 4.3}, "forward at 400 °C": {"log10_per_second": {"HSE06": 6.5, "HISS": 5.6, "LC-ωPBE": 5.6, "r²SCAN": 6.7, "r²SCAN+rVV10": 6.6, "RPBE": 7.7}, "spread_in_decades": 2.1, "rate_over_that_with_D_for_every_moving_H": 2.4}, "reverse at 125 °C": {"log10_per_second": {"HSE06": -4.9, "HISS": -7.8, "LC-ωPBE": -8.1, "r²SCAN": -6.2, "r²SCAN+rVV10": -6.3, "RPBE": -2.4}, "spread_in_decades": 5.7, "rate_over_that_with_D_for_every_moving_H": 2.6}, "reverse at 400 °C": {"log10_per_second": {"HSE06": 2.6, "HISS": 0.9, "LC-ωPBE": 0.7, "r²SCAN": 1.8, "r²SCAN+rVV10": 1.8, "RPBE": 4.1}, "spread_in_decades": 3.4, "rate_over_that_with_D_for_every_moving_H": 1.9}}, "electrons_in_HSE06": {"gap of Si, eV": 1.13, "start": {"iao_charges": {"F245": -0.5, "H246": 0.44, "Si8": 0.01}, "hirshfeld_spins": {"Si8": 0.45}, "localised orbitals over the valence edge of Si": [{"eV": 0.47, "spin": "up", "filling": 1.0, "largest_shares": {"Si8": 0.37}}]}, "top": {"iao_charges": {"F245": -0.43, "H246": 0.32, "Si8": 0.31}, "hirshfeld_spins": {"Si8": 0.23, "Si2": 0.11, "H246": 0.08, "F245": 0.06}, "localised orbitals over the valence edge of Si": [{"eV": 0.47, "spin": "up", "filling": 1.0, "largest_shares": {"Si8": 0.22, "H246": 0.12, "Si2": 0.07, "F245": 0.05}}]}, "end": {"iao_charges": {"F245": -0.52, "H246": -0.12, "Si8": 0.58}, "hirshfeld_spins": {"Si11": 0.42, "Si2": 0.07}}}, "ends_in_HSE06": {"start": [{"atom": "F245", "bonds_angstrom": {"H246": 0.973}}, {"atom": "H246", "bonds_angstrom": {"F245": 0.973}}, {"atom": "Si8", "bonds_angstrom": {"Si17": 2.315, "Si16": 2.324, "Si2": 2.404}, "bond_angles_degrees": [113.6, 114.6, 117.8]}], "end": [{"atom": "F245", "bonds_angstrom": {"Si8": 1.616}}, {"atom": "H246", "bonds_angstrom": {"Si2": 1.495}}, {"atom": "Si8", "bonds_angstrom": {"F245": 1.616, "Si16": 2.353, "Si17": 2.363, "Si2": 2.406}, "bond_angles_degrees": [94.0, 104.5, 106.1, 110.8, 112.5, 126.4]}]}, "near_atoms_in_HSE06_angstrom": {"start": {"H246": [-0.47, 0.85, -1.04], "F245": [-0.52, -0.11, -0.91], "Si8": [-0.77, -0.4, 1.56], "Si2": [1.6, -0.4, 1.19], "N144": [2.25, -0.7, -0.41], "O242": [-0.89, 2.15, -1.56], "Si192": [1.77, -1.38, -1.94], "N160": [1.18, -0.17, -3.02], "O244": [-2.44, -1.72, -1.54], "Si16": [-1.6, 1.54, 2.51], "Si10": [2.09, 1.66, 2.3], "N152": [0.97, -2.86, -1.96], "N154": [-0.02, 3.62, 0.4], "Si181": [-2.12, 1.69, -2.58], "O226": [-3.2, 0.83, -1.71], "Si17": [-1.74, -2.33, 2.4], "Si208": [-3.61, -0.65, -1.21], "Si214": [-0.31, 3.7, -1.28], "Si11": [2.14, -2.19, 2.63], "O240": [-4.01, -0.62, 0.35], "Si201": [-0.18, -0.29, -4.07], "H176": [2.04, 2.31, -2.88], "Si4": [1.59, 3.73, 1.14], "Si19": [0.29, 1.6, 3.87], "N150": [-1.55, 0.78, -3.92], "Si20": [0.14, -2.37, 3.87]}, "top, those over 0.1 Å from the start": {"H246": [0.0, 0.0, 0.0], "F245": [-1.1, -0.08, -0.13], "Si8": [-0.81, -0.34, 1.71], "Si16": [-1.64, 1.64, 2.59]}, "end, those over 0.1 Å from the start": {"H246": [0.81, 1.22, -0.15], "F245": [-1.49, -0.1, -0.15], "Si8": [-0.92, -0.31, 1.35], "Si2": [1.36, 0.15, 0.73], "N144": [2.27, -0.81, -0.42], "O226": [-3.27, 0.83, -1.79]}}, "other_routes_in_r²SCAN": ["Its top lies 0.64 eV under the given one's, and in it Si8–Si16 also breaks and N152–Si209 also forms."], "run_times": ["r²SCAN relaxation in our DFT code (244 atoms): 43 s on 16 vCPUs (AMD EPYC).", "r²SCAN single point with a search for lower states in our DFT code, 6 runs (243 to 245 atoms): 87 to 220 s each on 16 vCPUs (AMD EPYC, Intel Xeon).", "sketches of the reaction's routes from a model of springs: 4 s on 2 vCPUs (AMD EPYC).", "searches for saddles and their ends with a learned potential, and not DFT (245 atoms): 104 s on one shared H100.", "r²SCAN single point in our DFT code, 3 runs (245 atoms): 145 to 192 s each on 16 vCPUs (Intel Xeon).", "r²SCAN relaxation of a reaction's end in our DFT code, 8 runs (243 to 245 atoms): 61 to 621 s each on 16 vCPUs (AMD EPYC, AMD EPYC 9755, Intel Xeon).", "r²SCAN elastic band in our DFT code, 2 runs (245 atoms): 2,151 to 4,220 s each on 16 vCPUs (AMD EPYC, Intel Xeon Platinum 8488C).", "HSE06 relaxation in our DFT code (244 atoms): 251 s on 16 vCPUs (AMD EPYC).", "HSE06 single point with a search for lower states in our DFT code (244 atoms): 364 s on 32 vCPUs (AMD EPYC).", "HSE06 relaxation of a reaction's end in our DFT code, 2 runs (245 atoms): 1,053 to 1,345 s each on 16 vCPUs (Intel Xeon).", "HSE06 elastic band in our DFT code (245 atoms): 10,795 s on 32 vCPUs (AMD EPYC 9755).", "HSE06 single point with a search for lower states in our DFT code, 4 runs (244 to 245 atoms): 33 to 46 s each on one H100.", "HSE06 relaxation of a reaction's end in our DFT code (243 atoms): 20 s on one H200.", "HSE06 single point with a search for lower states in our DFT code (243 atoms): 26 s on one H200.", "HSE06 relaxation of a reaction's end in our DFT code (244 atoms): 15 s on one H100.", "HISS single point with a search for lower states in our DFT code, 4 runs (244 to 245 atoms): 45 to 74 s each on one H100.", "HISS single point with a search for lower states in our DFT code (244 atoms): 365 s on 32 vCPUs (AMD EPYC).", "HISS single point with a search for lower states in our DFT code (243 atoms): 43 s on one H200.", "RPBE single point with a search for lower states in our DFT code, 6 runs (243 to 245 atoms): 56 to 286 s each on 16 vCPUs (AMD EPYC, Intel Xeon).", "r²SCAN+rVV10 single point with a search for lower states in our DFT code, 6 runs (243 to 245 atoms): 101 to 222 s each on 16 vCPUs (AMD EPYC, Intel Xeon).", "LC-ωPBE single point with a search for lower states in our DFT code, 4 runs (244 to 245 atoms): 72 to 86 s each on one H100.", "LC-ωPBE single point with a search for lower states in our DFT code, 2 runs (243 to 244 atoms): 57 to 60 s each on one H200.", "r²SCAN displacements of hydrogen in our DFT code, 3 runs (245 atoms): 265 to 407 s each on 16 vCPUs (AMD EPYC)."]}